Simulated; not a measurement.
{"material": "GaSe-type In₂SSe (Se–In–In–S from the bottom) on GaSe-type In₂SSe (S–In–In–Se from the bottom), parallel", "series": ["One layer on GaSe-type In₂SSe (S–In–In–Se from the bottom), parallel, on a common lattice: the upper layer changes", "GaSe-type In₂SSe (Se–In–In–S from the bottom) on one layer, parallel, on a common lattice: the lower layer changes", "Bilayers of one compound, of GaSe's type, in which one layer is the mirror image of the other: the compound changes"], "method": "Plane-wave PAW DFT in VASP, with static nuclei and a dipole correction, for a free-standing stack. It's relaxed in r²SCAN+rVV10 at 380 eV and 12×12 k-points, and again in each of rev-vdW-DF2, optB86b-vdW and LDA, on that method's own lattice. The lattice is the lone layer's. HSE06-D3(BJ) gives single points on the r²SCAN+rVV10 structures, at 350 eV and 6×6 k-points. Levels are generalised Kohn–Sham ones, on the mesh and the lines of symmetry, or for HSE06 on its mesh and at the main method's edges and valleys. Spin–orbit coupling is left out unless it's named, and starts with spin were tried in r²SCAN+rVV10. Each layer's type of structure is assumed, and it may never have been made in that form. The whole upper layer is shifted along the cell's long diagonal, and at each shift only its mean place in the plane is held. Each stacking keeps its symmetry, which in the hollows is threefold. Barriers and stresses are read from a Fourier series through those energies and slopes. Real bilayers switch by moving their walls, so the barrier gives no coercive field. The FFT grids are set by hand, so that compared runs share them, and VASP warns wherever one is under its accurate size.", "definitions": "In the eclipsed stacking the facing anions lie over each other, and the hollow ones are a third and two thirds of the cell's long diagonal from it. A stacking's letters are its planes' sites from the bottom, with capitals for the anions and a space between layers. Two layers are parallel if the sites run the same way from the first plane of each to its second. The binding energy is against the layers alone on the same lattice, per area of one interface, and a spacing is between the facing planes of atoms. The potential's step is the electrostatic potential in the vacuum above less that below, and so is positive where the dipole points up. An electron's vacuum level is that much higher below than above. The polarisation is the dipole per area, which is ε₀ times the step. The moved electrons are those that cross the middle of a gap as the layers are put together.", "known_errors": ["Against measurements, r²SCAN+rVV10's mean absolute error, as a share of their mean, is 16% for the steps of BN's and four dichalcogenides' parallel stacks of 2 to 6 layers (chiefly Wang et al., arXiv:2108.07659, and Cao et al., arXiv:2407.20303; 14 values, mostly too low; 18% in changes between like cases, with 13 of 16 the right way; mark met); 2.8% for a BN bilayer's steps up to 1.7 GPa (arXiv:2609.30491; 5 values, mostly too high; 13% in changes between like cases, with 10 of 10 the right way; mark met); 6% for the splittings at K between the layers of WSe₂ (2 values; 36% in changes between like cases, with 1 of 1 the right way; mark met); 7% for bilayers' shear modes (10 values, mostly too low; 29% in changes between like cases, with 4 of 4 the right way; mark met); 6% for their breathing modes (7 values, mostly too low; 48% in changes between like cases, with 5 of 5 the right way; mark met); 51% for a shear wall's width in WS₂ (Weston et al., arXiv:1911.12664, who don't define it; 1 value, too high; mark missed); 0.3% for hexagonal layers' lattice constants, against their bulk crystals' (11 values, mostly too high; 2.2% in changes between like cases, with 53 of 53 the right way; mark met); 1.6% for the distances between layers' middles, against their bulk crystals' (13 values, mostly too high; 3.4% in changes between like cases, with 67 of 67 the right way; mark met). The marks are our own, and were set beforehand.", "Barriers and binding energies weren't checked against measurements. In an early sample of these bilayers, the bridge's energy differs from the RPA's by 6% (40 cases, and 30% at worst) in r²SCAN+rVV10, and by 77% (40 cases, mostly above, and 124% at worst) in HSE06-D3(BJ). Neither the RPA nor HSE06-D3(BJ) has its own spacings, on which that energy depends steeply.", "The LDA has no long-range dispersion. Its binding energies in an early sample of bilayers differ from r²SCAN+rVV10's by 34% (144 cases, mostly below, and 50% at worst).", "In an early sample, Quantum ESPRESSO differs from VASP by 7% (47 cases, mostly below, and at worst −9.9 against +1.9 mV) in the step, and 11% (56 cases, mostly below, and 18% at worst) in the bridge's energy. Each such percentage is the sum of the differences' sizes over the sum of the values'. A later case can differ by more than the sample's worst.", "A Janus layer's own step differs between the codes through Quantum ESPRESSO's potentials, which were made for PBE. In one MoSSe layer its step is 11% under VASP's with PseudoDojo's and 5% over with SG15's, while harder potentials move VASP's by under 2%.", "Band edges and gaps weren't checked against measurements. These methods' gaps, HSE06's included, are usually under a free layer's quasiparticle gap."], "layers_from_the_bottom": [{"layer": "GaSe-type In₂SSe (S–In–In–Se from the bottom)", "structure": "of GaSe's type", "r²SCAN+rVV10": {"own_lattice_constant_A": 3.93, "strain_percent": 0.0, "size_of_its_own_step_V": 0.173}}, {"layer": "GaSe-type In₂SSe (Se–In–In–S from the bottom)", "structure": "of GaSe's type", "r²SCAN+rVV10": {"own_lattice_constant_A": 3.93, "strain_percent": 0.0, "size_of_its_own_step_V": 0.173}}], "symmetry": "The two hollow stackings are each other's mirror images, with the same energy and opposite dipoles. So only the first is listed, and the bridge and the eclipsed stacking have no vertical dipole.", "lattice_constant_A": {"r²SCAN+rVV10": 3.93, "rev-vdW-DF2": 3.957, "optB86b-vdW": 3.945, "LDA": 3.877}, "binding_energy_in_the_lower_hollow_meV_per_A2": {"r²SCAN+rVV10": 14.91, "LDA": 10.15}, "stackings": {"first hollow": {"sites": "AbbA BccB", "spacing_A": {"r²SCAN+rVV10": 3.161, "rev-vdW-DF2": 3.041, "optB86b-vdW": 3.043, "LDA": 2.9}, "potential's_step_mV": {"r²SCAN+rVV10": -6.3, "rev-vdW-DF2": -15.9, "optB86b-vdW": -15.3, "LDA": -21.5, "HSE06-D3(BJ)": -5.7}, "upward_force_left_on_the_upper_layer_eV_per_A_per_cell": {"HSE06-D3(BJ)": -0.095}, "electrons_moved_up_1e12_per_cm2": {"r²SCAN+rVV10": [0.37]}, "rise_of_the_mean_potential_at_the_atoms_between_the_layers_mV": {"r²SCAN+rVV10": -6.3, "rev-vdW-DF2": -15.2, "rev-vdW-DF2 with spin–orbit coupling": -15.4, "optB86b-vdW": -14.7, "LDA": -21.6, "HSE06": -5.2}, "shear_mode_of_rigid_layers_per_cm": {"r²SCAN+rVV10": 12.8, "optB86b-vdW": 13.4, "LDA": 14.5}, "breathing_mode_of_rigid_layers_per_cm": {"r²SCAN+rVV10": 23.9, "rev-vdW-DF2": 24.6, "optB86b-vdW": 24.7, "LDA": 26.2}, "gap_eV": {"r²SCAN+rVV10": 1.65, "rev-vdW-DF2": 1.055, "rev-vdW-DF2 with spin–orbit coupling": 1.039, "optB86b-vdW": 1.133, "LDA": 1.159, "HSE06": 2.03}, "valence_and_conduction_edges_against_the_vacuum_above_eV": {"r²SCAN+rVV10": [-6.241, -4.592], "rev-vdW-DF2": [-6.168, -5.113], "rev-vdW-DF2 with spin–orbit coupling": [-6.149, -5.11], "optB86b-vdW": [-6.146, -5.013], "LDA": [-6.086, -4.927], "HSE06": [-6.486, -4.456]}, "their_places": {"r²SCAN+rVV10": ["0.19 of the way from Γ to K, with 50% and 50% on the layers from the bottom", "Γ, with 49% and 51% on the layers from the bottom"], "rev-vdW-DF2 with spin–orbit coupling": ["0.22 of the way from Γ to K, with 49% and 51% on the layers from the bottom", "Γ, with 49% and 51% on the layers from the bottom"], "HSE06": ["0.19 of the way from Γ to K, with 50% and 50% on the layers from the bottom", "Γ, with 49% and 51% on the layers from the bottom"]}}, "bridge": {"sites": "midway between the hollows", "energy_over_the_first_hollow_meV_per_cell": {"r²SCAN+rVV10": 16.67, "LDA": 18.55, "HSE06-D3(BJ)": 25.59}, "spacing_A": {"r²SCAN+rVV10": 3.282, "LDA": 3.043}, "upward_force_left_on_the_upper_layer_eV_per_A_per_cell": {"HSE06-D3(BJ)": -0.094}}, "eclipsed": {"sites": "AbbA AbbA", "energy_over_the_first_hollow_meV_per_cell": {"r²SCAN+rVV10": 78.73, "LDA": 74.01, "HSE06-D3(BJ)": 126.95}, "spacing_A": {"r²SCAN+rVV10": 3.861, "rev-vdW-DF2": 3.747, "optB86b-vdW": 3.745, "LDA": 3.677}, "upward_force_left_on_the_upper_layer_eV_per_A_per_cell": {"HSE06-D3(BJ)": -0.086}}}, "sliding_between_the_hollows": {"change_in_the_step_from_the_first_to_the_second_mV": {"r²SCAN+rVV10": 12.6, "rev-vdW-DF2": 31.7, "optB86b-vdW": 30.6, "LDA": 43.1, "HSE06-D3(BJ)": 11.5}, "half_the_change_in_polarisation_pC_per_m": {"r²SCAN+rVV10": 0.056, "rev-vdW-DF2": 0.14, "optB86b-vdW": 0.135, "LDA": 0.191, "HSE06-D3(BJ)": 0.051}, "methods_agree_on_that_change's_sign": "yes", "barrier_from_the_lower_hollow_meV_per_cell": {"r²SCAN+rVV10": 16.67, "LDA": 18.55}, "barrier_from_the_lower_hollow_meV_per_A2": {"r²SCAN+rVV10": 1.246, "LDA": 1.425}, "largest_shear_stress_out_of_the_lower_hollow_MPa": {"r²SCAN+rVV10": 277.0, "LDA": 325.0}}, "lone_wall_between_opposite_domains": {"model": "These are worked out from each method's sliding curve and the layer's stiffness, by the continuum Frenkel–Kontorova model of two flat sheets that share the strain, and not from a cell with a wall in it. A shear wall runs along the slip, and a tensile one across it. The width is the slip over its steepest gradient.", "layer's_C11_and_C12_N_per_m": {"r²SCAN+rVV10": [63.2, 18.8], "rev-vdW-DF2": [55.1, 15.1], "optB86b-vdW": [56.0, 15.7], "LDA": [61.6, 17.8]}, "shear_wall's_energy_eV_per_nm": {"r²SCAN+rVV10": 0.629, "optB86b-vdW": 0.617, "LDA": 0.663}, "shear_wall's_width_nm": {"r²SCAN+rVV10": 3.78, "optB86b-vdW": 3.52, "LDA": 3.47}, "tensile_wall's_energy_eV_per_nm": {"r²SCAN+rVV10": 1.061, "optB86b-vdW": 1.028, "LDA": 1.112}, "tensile_wall's_width_nm": {"r²SCAN+rVV10": 6.38, "optB86b-vdW": 5.86, "LDA": 5.82}}, "r²SCAN+rVV10_along_the_long_diagonal": {"shift_from_the_eclipsed_stacking_A": [0.0, 1.134, 2.269, 2.836, 3.403], "energy_meV_per_cell": [78.73, 49.76, 0.0, 9.48, 16.67], "spacing_A": [3.861, 3.556, 3.161, 3.223, 3.282], "potential's_step_mV": [0.0, -0.2, -6.3, -3.6, 0.0]}, "r²SCAN+rVV10_structure_in_the_first_hollow": {"cell_A": [[3.4033, -1.9649, 0.0], [3.4033, 1.9649, 0.0], [0.0, 0.0, 28.0]], "fractional_positions": {"S": "0.0000 0.0000 0.2560; 0.3333 0.3333 0.7440", "In": "0.3333 0.3333 0.2967; 0.3333 0.3333 0.3964; 0.6667 0.6667 0.6036; 0.6667 0.6667 0.7033", "Se": "0.0000 0.0000 0.4436; 0.3333 0.3333 0.5565"}}, "run_times": ["r²SCAN+rVV10 relaxation in VASP, 3 runs (4 atoms): 218 to 451 s each on 8 vCPUs (AMD EPYC, Intel Xeon).", "r²SCAN+rVV10 relaxation in VASP, 4 runs (4 to 8 atoms): 363 to 659 s each on 16 vCPUs (AMD EPYC, Intel Xeon).", "r²SCAN+rVV10 relaxation in VASP, 4 runs (8 atoms): 459 to 646 s each on 32 vCPUs (AMD EPYC, Intel Xeon).", "r²SCAN+rVV10 single point and bands in VASP (8 atoms): 205 s on 32 vCPUs (Intel Xeon).", "r²SCAN+rVV10 single points in VASP (8 atoms): 984 s on 16 vCPUs (AMD EPYC).", "rev-vdW-DF2 relaxation in VASP, 6 runs (4 to 8 atoms): 55 to 333 s each on 8 vCPUs (AMD EPYC, Intel Xeon).", "rev-vdW-DF2 relaxation in VASP, 3 runs (8 atoms): 226 to 389 s each on 16 vCPUs (AMD EPYC, Intel Xeon).", "rev-vdW-DF2 single point and bands in VASP (8 atoms): 148 s on 16 vCPUs (AMD EPYC).", "rev-vdW-DF2 single point and bands with spin–orbit coupling in VASP (8 atoms): 606 s on 32 vCPUs (AMD EPYC).", "rev-vdW-DF2 single points in VASP (8 atoms): 635 s on 8 vCPUs (Intel Xeon).", "optB86b-vdW relaxation in VASP, 6 runs (4 to 8 atoms): 65 to 364 s each on 8 vCPUs (AMD EPYC, Intel Xeon).", "optB86b-vdW relaxation in VASP, 3 runs (8 atoms): 215 to 880 s each on 16 vCPUs (AMD EPYC).", "optB86b-vdW single point and bands in VASP (8 atoms): 133 s on 16 vCPUs (Intel Xeon).", "optB86b-vdW single points in VASP (8 atoms): 630 s on 8 vCPUs (AMD EPYC).", "LDA relaxation in VASP, 9 runs (4 to 8 atoms): 42 to 706 s each on 8 vCPUs (AMD EPYC).", "LDA single point and bands in VASP (8 atoms): 111 s on 16 vCPUs (AMD EPYC).", "LDA single points in VASP (8 atoms): 398 s on 8 vCPUs (AMD EPYC).", "HSE06-D3(BJ) single point in VASP, 3 runs (8 atoms): 515 to 974 s each on 32 vCPUs (AMD EPYC).", "r²SCAN+rVV10 single points with spin in VASP (8 atoms): 790 s on 16 vCPUs (AMD EPYC).", "r²SCAN+rVV10 single points of the layers, together and alone, in VASP (8 atoms): 431 s on 16 vCPUs (AMD EPYC)."]}